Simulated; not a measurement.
{"formula": "NpPuN3", "space_group": "C2/m", "property": "magnetic ground state among collinear orders", "method": {"name": "r²SCAN", "program": "dft", "known_error": "On compounds of Ce, Yb and the actinides in our tests, it told rightly whether a magnet has a net moment or is an antiferromagnet in 29 of 41, and gave moments to 30 of 43 that have no magnetic order."}, "notes": ["The moments are spins alone, and a site's is that within a sphere whose radius is about 0.4 of its atom's shortest bond.", "A label such as N1 counts that element's sites, in the structure's order.", "The values with spin–orbit coupling rest on a further run, with no atom moved and the spins started along c. All the others leave it out. A small change in an actinide's spin doesn't show that the coupling matters little.", "The polarisation is averaged over about 0.1 eV.", "A partly filled 5f shell has several states in r²SCAN, and a calculation can end in one that is up to 0.1 eV per atom above the lowest, with another gap and another ranking of the magnetic orders. In our tests, r²SCAN's volumes for metals with moments on uranium, plutonium or americium ran from 6% too small to 15% too large.", "The moments on neptunium and plutonium are the spins alone, without the orbital moment, which opposes the spin and is usually as large or larger. The real moments on neptunium and plutonium, and their order, may be quite different, and in many such metals they vanish.", "The fillings of the 5f orbitals in these states weren't compared, so some of the difference between them may not be a coupling of the spins.", "r²SCAN can give a metal moments that are too large, or that the real one lacks, and can choose the wrong order."], "caution": "Some of these results are doubtful; see the notes after them.", "structure": {"cell": {"a": 12.167, "b": 3.877, "c": 6.531, "beta": 96.91}, "sites": [["Np", "4i", 0.1301, 0, 0.4065], ["Pu", "4i", 0.3641, 0, 0.1306], ["N", "4i", 0.058, 0, 0.6945], ["N", "4i", 0.1782, 0, 0.1007], ["N", "4i", 0.3206, 0, 0.464]], "relaxed_in": "r²SCAN", "starting_structure": "a calculated one from the Alexandria database"}, "values": {"magnetic_order": "ferromagnetic", "kind_of_order_is_decided_in_this_method": true, "net_moment_μB_per_formula_unit": 6.0, "magnetisation_T": 0.91, "site_moments_μB": {"Np": 1.77, "Pu": 3.74, "N1": -0.23, "N2": -0.23, "N3": -0.21}, "spin_polarisation_at_fermi_level_percent": 100, "whole_band_gap_of_the_insulating_spin_eV": 1.8, "with_spin_orbit": {"sizes_of_spin_moments_μB": {"Np": 1.62, "Pu": 3.54, "N": 0.19}, "net_spin_moment_μB_per_formula_unit": 5.73}, "without_it_on_the_same_k_points": {"sizes_of_spin_moments_μB": {"Np": 1.77, "Pu": 3.74, "N": 0.22}, "net_spin_moment_μB_per_formula_unit": 6.0}, "list_of_orders": [{"order": "parallel spins", "energy_meV_per_magnetic_atom": 0}, {"order": "spins opposed in none of the Np–Np pairs at 3.53 Å, none of the Np–Pu pairs at 3.55 Å, none at 3.58 Å, all of the Pu–Pu pairs at 3.64 Å and all at 3.90 Å", "energy_meV_per_magnetic_atom": 32}, {"order": "spins opposed in all of the Np–Np pairs at 3.53 Å, none of the Np–Pu pairs at 3.55 Å, none at 3.58 Å, none of the Pu–Pu pairs at 3.64 Å and all at 3.90 Å", "energy_meV_per_magnetic_atom": 40}, {"order": "Np opposed to Pu (spins opposed in none of the Np–Np pairs at 3.53 Å, all of the Np–Pu pairs at 3.55 Å, all at 3.58 Å, none of the Pu–Pu pairs at 3.64 Å and none at 3.90 Å)", "energy_meV_per_magnetic_atom": 122}]}, "ground_state": {"method": "r²SCAN", "program": "dft", "energy_above_hull_meV_per_atom": 88}, "notes_on_the_results": {"notes": ["By their coarse meshes of k-points, the list's energies can be several meV off.", "This is the lowest state found from 24 collinear starts. The list's distances and energies, per Np or Pu atom, are from rougher runs with fewer k-points, on the structure relaxed from parallel spins. With the two compared states relaxed and with the full k-points, the best other state lies 30 meV per Np or Pu atom higher. The list leaves out further states, from +52 up.", "It is a half-metal, with its gap in the minority spin. DFT can miss strong correlation in the 5f bands of neptunium and plutonium, so the real states at the Fermi level may be quite different."]}}